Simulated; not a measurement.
{"case": "In in place of Si at the interface of WSi₂(110) on Si(001)", "method": "The results below are calculated by density functional theory, and not measured. Each follows the name of its functional. The learned potential PET-MAD relaxed 253 starting structures. From its lowest, undistorted sites and displacements of the best, r²SCAN in our DFT code (PAW, 500 eV, Gaussian smearing of 0.1 eV) relaxed 27 to 0.02 eV/Å on a shifted 3×2 k-mesh, and gave the listed sites' values on 6×4. The slab has a dipole correction. Its two ends are held, at the distance that PET-MAD's relaxation or else the clean cell gave, unless r²SCAN's stress across it was over 0.3 GPa and so reset that. HSE06, also in our DFT code, ran on the whole cell at r²SCAN's structures. Its value is its difference from r²SCAN on 3×2, added to r²SCAN's. Taking that on 2×1 instead moves the energies and shifts that are given by up to 0.05 eV. Band edges are the bulk crystal's in the same functional, placed in the cell by the potential at its atoms. For the lower density, only each region's lowest site, and any undistorted rival of a distorted one, were relaxed again by r²SCAN in a wider cell, with spin where they had it and values on 2×3. The meshes leave a change of under about 0.03 eV between the densities unresolved. A site has spin only where a moment is given. Nothing has spin–orbit coupling.", "check_against_measurements": "This method failed its check against measurements: r²SCAN missed 14 segregation and partition energies at silicides and germanides by 0.46 eV (root mean square), against 0.28 eV for guessing zero, though nearly all of those rest on one study each and about half weren't at equilibrium. Its shifts at the lowest site missed 22 measured changes in the effective barrier, mostly at unknown densities of dopant, by 0.26 eV, against 0.29 eV for guessing no change, and had the right sign for only 11 of the 15 that were 0.1 eV or more. No measurement tested the segregation energy from the semiconductor's interior, which site is lowest, the barriers themselves, or any value in HSE06 or at the lower density.", "numerical_checks": "In 24 cases at contacts, r²SCAN single points in VASP came within 0.08 eV of our DFT code's for one segregation energy each and any shift, and a finer k-mesh moved those by up to 0.04 eV. A longer search found no lower site for that energy but for a form of Se in Si that only a dense sheet can take. A slab thinner by a fifth moved four dopants' energies at one contact by up to 0.07 eV from the semiconductor's interior and 0.13 eV from the metal's.", "limits": "This is one ordered interface at 0 K, with one dopant atom in each cell. It has no steps, dislocations, vacancies, clusters or second phases, which can dominate a real sample, and nothing tests whether so much of the dopant would dissolve.", "interface": "Calculated figures here are r²SCAN's, unless another method is named. WSi₂ (C11b, space group I4/mmm, with a = 3.21 and c = 7.80 Å before straining) is laid with its (110) face on Si(001), and its [1 −1 1] direction along the semiconductor's [1 1 0]. The semiconductor has r²SCAN's own lattice, and the contact is strained to fit it, by +2.3% along that direction and −1.9% across it, with a shear strain of 0.3%. This orientation was picked because it fits a small cell, and needn't be the one in which a real film grows. The Si ends in a plane of 6 Si, with 2 bonds between those atoms. The next plane has 1 Si, and the one over it 10 Si and 5 W. At the interface, 1 Si lies off the contact's own sites, and is counted with it. The bonds from the semiconductor to the contact, up to 1.2 times the sum of the covalent radii, are 6 Si–W of 2.44 to 2.66 Å and 4 Si–Si of 2.41 to 2.55 Å. The slab has 29 Å of the semiconductor under 16 Å of the contact. The contact's far face is held on the strained crystal's sites, and is bare. Hydrogen closes every bond of the semiconductor's far face. The learned potential PET-MAD searched over where each crystal ends and how the two lie, with single atoms of W and Si added or removed, and r²SCAN relaxed 10 of its lowest structures. The lowest of those was taken. Short anneals with that potential then found no lower arrangement of the same atoms. The search may have missed a lower structure, and kept only abrupt ones, so any mixing or further reaction of the two crystals is left out. The structure wasn't compared with a measured one.", "definitions": "The segregation energy is that of the cell with In on the lowest site found at the interface, less that with it on the lowest found in one side's interior, both in place of Si. It is negative where the dopant prefers the interface, which reaches from about 3.6 Å under the boundary to 3.3 Å over it. The boundary is the height at which Si, below, meets WSi₂. The energies in sites count from that lowest site at the interface. Every cell is neutral and has one dopant, so in an interior too the dopants form a sheet. Its carriers can pass to the other side, 1 to 2 nm away, so that reference isn't a bulk crystal's at a set Fermi level. The shift is the doped cell's barrier for electrons less the clean cell's, from the electrostatic potential at the deep atoms of each side, so that it includes any band bending in the first 1 to 2 nm. The barrier for holes changes by as much the other way. A barrier lies between the Fermi level and a band edge of bulk Si, and is negative where the Fermi level is in that band. In was also tried in place of W or as an interstitial, with DFT only where the potential put that near the lowest. Sites that replace different atoms are compared at the chemical potentials that the crystals Si and WSi₂ set.", "dopant_density_in_1e14_per_cm2": 1.12, "segregation_energy_eV": {"from the interior of Si": {"r2SCAN": -1.18, "HSE06": -1.38}, "from the interior of WSi₂": {"r2SCAN": -2.21, "HSE06": -2.31}}, "electron_barrier_shift_eV": {"r2SCAN": -0.06, "HSE06": -0.1}, "lowest_site_at_the_interface": {"relaxed_in": "r2SCAN", "place": "the first atomic layer of WSi₂", "sort": "in place of Si", "height_over_the_boundary_A": -0.2, "neighbours": "3 Si at 2.62 to 2.83 Å and 1 W at 2.83 Å", "replaces_atom": 189, "moved_off_that_site_A": 0.8}, "partition_energy_eV": {"inside WSi₂ less inside Si": {"r2SCAN": 1.04, "HSE06": 0.93}}, "barriers_eV": {"r2SCAN": {"clean": {"for electrons": 0.59, "for holes": 0.19}, "doped": {"for electrons": 0.53, "for holes": 0.25}}, "HSE06": {"clean": {"for electrons": 0.83, "for holes": 0.32}, "doped": {"for electrons": 0.73, "for holes": 0.42}}}, "at_a_lower_density_in_r2SCAN": {"dopant_density_in_1e14_per_cm2": 0.56, "segregation_energy_eV": {"from the interior of Si": -1.32, "from the interior of WSi₂": -2.19}, "electron_barrier_shift_eV": -0.03, "neighbours_at_the_interface": "3 Si at 2.62 to 2.81 Å and 1 W at 2.84 Å"}, "sites": [{"relaxed_in": "r2SCAN", "place": "the interior of Si", "sort": "in place of Si", "height_over_the_boundary_A": -13.7, "neighbours": "4 Si at 2.52 to 2.57 Å", "replaces_atom": 64, "counts_as_the_interface": false, "energy_eV": {"r2SCAN": 1.18, "HSE06": 1.38}, "raises_the_upper_ends_levels_against_the_lowers_by_eV": {"r2SCAN": -0.18}}, {"relaxed_in": "r2SCAN", "place": "the seventh atomic layer of Si", "sort": "in place of Si", "height_over_the_boundary_A": -8.2, "neighbours": "4 Si at 2.52 to 2.56 Å", "replaces_atom": 108, "counts_as_the_interface": false, "energy_eV": {"r2SCAN": 1.11}, "raises_the_upper_ends_levels_against_the_lowers_by_eV": {"r2SCAN": -0.13}}, {"relaxed_in": "r2SCAN", "place": "the third atomic layer of Si", "sort": "in place of Si", "height_over_the_boundary_A": -2.7, "neighbours": "4 Si at 2.53 to 2.64 Å", "replaces_atom": 118, "counts_as_the_interface": true, "energy_eV": {"r2SCAN": 0.61, "HSE06": 0.72}, "electron_barrier_shift_eV": {"r2SCAN": 0.07, "HSE06": 0.08}}, {"relaxed_in": "r2SCAN", "place": "the second atomic layer of Si", "sort": "in place of Si", "height_over_the_boundary_A": -1.5, "neighbours": "5 Si at 2.55 to 2.82 Å", "replaces_atom": 119, "counts_as_the_interface": true, "energy_eV": {"r2SCAN": 0.24}, "electron_barrier_shift_eV": {"r2SCAN": 0.03}}, {"relaxed_in": "r2SCAN", "place": "the first atomic layer of Si", "sort": "in place of Si", "height_over_the_boundary_A": -0.3, "neighbours": "2 Si at 2.56 to 2.59 Å and 1 W at 2.68 Å", "replaces_atom": 190, "counts_as_the_interface": true, "energy_eV": {"r2SCAN": 0.11}, "electron_barrier_shift_eV": {"r2SCAN": 0.02}}, {"relaxed_in": "r2SCAN", "place": "the first atomic layer of WSi₂", "sort": "in place of Si", "height_over_the_boundary_A": -0.2, "neighbours": "3 Si at 2.62 to 2.83 Å and 1 W at 2.83 Å", "replaces_atom": 189, "moved_off_that_site_A": 0.8, "counts_as_the_interface": true, "energy_eV": {"r2SCAN": 0.0, "HSE06": 0.0}, "electron_barrier_shift_eV": {"r2SCAN": -0.06, "HSE06": -0.1}}, {"relaxed_in": "r2SCAN", "place": "the first atomic layer of Si", "sort": "in place of Si", "height_over_the_boundary_A": -0.1, "neighbours": "5 Si at 2.54 to 3.14 Å and 2 W at 3.11 to 3.40 Å", "replaces_atom": 143, "moved_off_that_site_A": 0.7, "counts_as_the_interface": true, "energy_eV": {"r2SCAN": 0.04, "HSE06": 0.11}, "electron_barrier_shift_eV": {"r2SCAN": -0.12, "HSE06": -0.14}}, {"relaxed_in": "r2SCAN", "place": "the interior of WSi₂", "sort": "in place of Si", "height_over_the_boundary_A": 8.9, "neighbours": "5 Si at 2.59 to 2.70 Å and 5 W at 2.67 to 2.75 Å", "replaces_atom": 218, "counts_as_the_interface": false, "energy_eV": {"r2SCAN": 2.21, "HSE06": 2.31}}], "change_in_an_electrons_potential_energy": {"about": "In r²SCAN, with the dopant on that lowest site: the median over the other atoms in slices of 4 Å, against the deep atoms of Si.", "height_over_the_boundary_A": [-29, -26, -22, -18, -14, -10, -6, -2, 2, 6, 10, 15], "eV": [0.0, 0.0, 0.0, 0.0, 0.0, 0.0, -0.01, 0.0, 0.04, 0.05, 0.06, 0.06]}, "structures": {"about": "Cartesian positions in Å, both relaxed in r²SCAN. The doped one has the lowest site at the interface, and began from PET-MAD's relaxed structure. Atoms count from 1.", "cell": [[-7.6993, 0.0, 0.0], [-3.8496, -11.5489, 0.0], [0.0, 0.0, 58.7165]], "boundary_z": 36.51, "held_atoms": [1, 2, 9, 10, 17, 18, 25, 26, 33, 34, 41, 42, 49, 50, 51, 52, 53, 54, 55, 56, 57, 58, 59, 60, 196, 198, 199, 200, 201, 202, 208, 210, 211, 212, 213, 214, 220, 222, 223, 224, 225, 226, 232, 234, 235, 236, 237, 238, 244, 246, 247, 248, 249, 250], "clean": ["Si -3.859 -9.932 7.873", "Si -5.785 -1.885 9.159", "Si -9.632 -11.513 10.518", "Si -3.857 -3.852 11.878", "Si -3.856 -1.927 13.238", "Si -1.930 -5.773 14.601", "Si -1.929 -3.848 15.961", "Si -7.703 -7.699 17.323", "Si -3.859 -6.082 7.873", "Si -9.634 -9.584 9.159", "Si -9.632 -7.663 10.518", "Si -3.857 -0.002 11.878", "Si -7.705 -9.626 13.239", "Si -1.930 -1.924 14.600", "Si -1.929 0.001 15.960", "Si -7.703 -3.848 17.323", "Si -7.709 -9.932 7.874", "Si -1.935 -1.885 9.159", "Si -5.782 -11.513 10.518", "Si -7.707 -3.852 11.878", "Si -7.705 -1.927 13.238", "Si -5.780 -5.773 14.601", "Si -5.778 -3.848 15.961", "Si -3.853 -7.699 17.323", "Si -7.709 -6.082 7.873", "Si -5.784 -9.584 9.159", "Si -5.782 -7.664 10.518", "Si -0.007 -0.002 11.878", "Si -3.856 -9.626 13.239", "Si -5.780 -1.924 14.599", "Si -5.779 0.001 15.960", "Si -3.853 -3.848 17.323", "Si -7.709 -2.233 7.873", "Si -5.784 -5.735 9.158", "Si -5.783 -3.814 10.518", "Si -3.857 -7.701 11.878", "Si -3.856 -5.776 13.239", "Si -9.630 -9.623 14.600", "Si -9.628 -7.698 15.961", "Si -3.853 0.001 17.321", "Si -3.860 -2.232 7.873", "Si -1.935 -5.735 9.158", "Si -1.933 -3.814 10.518", "Si -7.707 -7.701 11.878", "Si -7.705 -5.776 13.239", "Si -5.780 -9.623 14.600", "Si -5.778 -7.698 15.961", "Si -0.004 0.000 17.322", "H -3.859 -11.405 7.671", "H -3.859 -9.365 6.501", "H -3.859 -5.514 6.500", "H -3.860 -7.555 7.669", "H -7.709 -9.366 6.501", "H -7.709 -11.405 7.672", "H -7.709 -7.556 7.669", "H -7.709 -5.515 6.500", "H -7.709 -3.706 7.670", "H -7.709 -1.666 6.500", "H -3.860 -1.665 6.500", "H -3.859 -3.705 7.670", "Si -7.701 -5.773 18.683", "Si -5.776 -9.625 20.045", "Si -5.774 -7.700 21.403", "Si -3.850 -11.547 22.775", "Si -3.846 -9.618 24.134", "Si -5.771 -1.928 25.496", "Si -9.614 -11.547 26.852", "Si -3.850 -3.865 28.211", "Si -7.701 -1.923 18.684", "Si -5.776 -5.773 20.045", "Si -5.775 -3.847 21.405", "Si -3.849 -7.701 22.763", "Si -3.850 -5.778 24.123", "Si -9.616 -9.620 25.493", "Si -9.612 -7.689 26.847", "Si -7.691 -11.539 28.219", "Si -3.852 -5.773 18.683", "Si -9.626 -9.625 20.045", "Si -9.624 -7.700 21.402", "Si -3.848 0.000 22.772", "Si -7.694 -9.620 24.129", "Si -1.924 -1.926 25.498", "Si -5.771 -11.540 26.851", "Si -7.697 -3.874 28.206", "Si -3.852 -1.922 18.684", "Si -1.926 -5.773 20.045", "Si -1.926 -3.848 21.406", "Si -7.699 -7.699 22.763", "Si -7.699 -5.773 24.119", "Si -5.772 -9.613 25.496", "Si -5.778 -7.687 26.862", "Si -3.843 -11.544 28.205", "Si -7.701 -9.625 18.683", "Si -1.927 -1.923 20.046", "Si -1.924 0.001 21.410", "Si -7.699 -3.845 22.766", "Si -7.698 -1.924 24.135", "Si -5.777 -5.778 25.481", "Si -5.772 -3.863 26.847", "Si -3.836 -7.678 28.200", "Si -3.852 -9.625 18.683", "Si -5.776 -1.921 20.046", "Si -9.624 -11.547 21.411", "Si -3.850 -3.849 22.768", "Si -3.847 -1.927 24.133", "Si -1.922 -5.775 25.478", "Si -1.925 -3.862 26.849", "Si -7.703 -7.688 28.235", "Si -3.843 -1.934 29.552", "Si -1.915 -5.759 30.998", "Si -1.865 -3.809 32.357", "Si -7.686 -7.743 33.698", "Si -7.615 -5.819 35.029", "Si -5.830 -9.978 36.377", "Si -7.712 -9.616 29.594", "Si -1.910 -1.951 30.899", "Si -1.946 -0.008 32.196", "Si -7.570 -3.871 33.666", "Si -7.629 -1.985 35.102", "Si -7.695 -1.941 29.536", "Si -5.743 -5.791 30.966", "Si -5.698 -3.829 32.271", "Si -3.848 -7.702 33.745", "Si -3.809 -5.706 35.059", "Si -9.666 -10.299 36.232", "Si -3.846 -9.600 29.543", "Si -5.777 -1.930 30.890", "Si -5.871 -0.021 32.250", "Si -3.818 -3.772 33.709", "Si -3.863 -1.732 34.974", "Si -9.541 -5.638 36.378", "Si -3.825 -5.777 29.597", "Si -9.660 -9.606 30.946", "Si -9.631 -7.699 32.352", "Si -7.743 -11.502 33.479", "Si -7.717 -9.713 34.992", "Si -2.394 -0.835 36.584", "Si -7.690 -5.770 29.617", "Si -5.753 -9.601 30.909", "Si -5.754 -7.723 32.338", "Si -0.096 -0.054 33.645", "Si -3.905 -9.700 35.030", "Si -5.749 -1.143 36.285", "Si -4.733 -11.378 38.535", "W -2.192 -2.159 38.755", "Si -6.703 -10.239 40.854", "Si -3.483 -9.100 38.624", "W -4.146 -0.997 40.884", "Si -8.623 -9.089 43.136", "Si -5.411 -7.937 40.877", "W -9.902 -11.409 43.165", "Si -7.344 -6.800 43.137", "Si -4.757 -2.187 38.504", "W -6.052 -4.476 38.666", "Si -6.702 -0.994 40.865", "Si -7.362 -11.358 38.553", "W -7.973 -3.323 40.913", "Si -4.770 -11.390 43.148", "Si -9.256 -10.248 40.815", "W -2.205 -2.167 43.164", "Si -3.492 -9.110 43.139", "Si -4.733 -6.825 38.533", "W -6.044 -9.110 38.731", "Si -6.699 -5.640 40.864", "Si -3.510 -4.477 38.669", "W -7.990 -7.931 40.917", "Si -8.619 -4.470 43.154", "Si -5.409 -3.320 40.867", "W -9.910 -6.786 43.174", "Si -7.334 -2.177 43.144", "Si -8.592 -4.513 38.668", "W -9.892 -6.735 38.684", "Si -2.860 -3.321 40.901", "Si -7.336 -2.198 38.634", "W -4.142 -5.634 40.918", "Si -4.769 -2.151 43.139", "Si -1.560 -0.989 40.881", "W -6.057 -4.475 43.172", "Si -7.344 -11.418 43.130", "Si -8.620 -9.021 38.434", "W -9.916 -11.390 38.593", "Si -2.854 -7.940 40.876", "Si -7.331 -6.887 38.595", "W -4.119 -10.256 40.919", "Si -4.773 -6.778 43.153", "Si -9.274 -5.647 40.875", "W -6.057 -9.100 43.171", "Si -3.493 -4.490 43.149", "Si -1.346 -3.157 36.653", "Si -5.716 -5.312 36.401", "Si -2.846 -7.933 45.414", "W -4.130 -10.253 45.430", "Si -4.769 -6.777 47.685", "Si -9.265 -5.645 45.417", "W -6.054 -9.098 47.687", "Si -6.692 -5.619 49.948", "Si -3.489 -4.489 47.685", "W -7.977 -7.943 49.948", "Si -8.617 -4.464 52.216", "Si -5.412 -3.338 49.948", "W -9.902 -6.788 52.216", "Si -7.337 -2.183 52.217", "Si -6.697 -10.242 45.411", "W -4.129 -1.014 45.426", "Si -8.618 -9.087 47.683", "Si -5.417 -7.956 45.415", "W -9.903 -11.408 47.685", "Si -2.842 -7.928 49.948", "Si -7.339 -6.800 47.684", "W -4.127 -10.253 49.948", "Si -4.767 -6.774 52.216", "Si -9.262 -5.647 49.948", "W -6.052 -9.098 52.216", "Si -3.488 -4.493 52.217", "Si -2.845 -3.311 45.418", "W -4.131 -5.633 45.433", "Si -4.768 -2.155 47.685", "Si -1.564 -1.023 45.417", "W -6.053 -4.477 47.687", "Si -6.692 -0.999 49.948", "Si -7.339 -11.420 47.685", "W -7.977 -3.323 49.948", "Si -4.767 -11.393 52.216", "Si -9.262 -10.267 49.948", "W -2.203 -2.168 52.216", "Si -3.488 -9.112 52.217", "Si -6.694 -1.000 45.411", "W -7.981 -3.321 45.428", "Si -4.769 -11.395 47.685", "Si -9.264 -10.264 45.411", "W -2.204 -2.167 47.687", "Si -6.692 -10.238 49.948", "Si -3.489 -9.110 47.686", "W -4.127 -1.014 49.948", "Si -8.617 -9.083 52.216", "Si -5.412 -7.957 49.948", "W -9.902 -11.408 52.216", "Si -7.337 -6.802 52.217", "Si -6.695 -5.622 45.413", "W -7.981 -7.943 45.430", "Si -8.618 -4.466 47.685", "Si -5.414 -3.333 45.413", "W -9.903 -6.788 47.688", "Si -2.842 -3.309 49.948", "Si -7.338 -2.179 47.685", "W -4.127 -5.633 49.948", "Si -4.767 -2.154 52.216", "Si -1.563 -1.028 49.948", "W -6.052 -4.478 52.216", "Si -7.337 -11.422 52.217"], "doped": ["Si -3.859 -9.932 7.794", "Si -5.785 -1.885 9.079", "Si -9.642 -11.512 10.439", "Si -3.870 -3.847 11.799", "Si -3.877 -1.921 13.160", "Si -1.954 -5.765 14.523", "Si -1.961 -3.838 15.884", "Si -7.737 -7.687 17.245", "Si -3.859 -6.082 7.793", "Si -9.634 -9.584 9.079", "Si -9.642 -7.663 10.439", "Si -3.870 0.003 11.799", "Si -7.726 -9.620 13.160", "Si -1.954 -1.915 14.522", "Si -1.961 0.011 15.882", "Si -7.737 -3.835 17.246", "Si -7.709 -9.932 7.794", "Si -1.935 -1.885 9.079", "Si -5.793 -11.512 10.439", "Si -7.720 -3.847 11.799", "Si -7.726 -1.921 13.160", "Si -5.804 -5.765 14.523", "Si -5.810 -3.838 15.884", "Si -3.888 -7.687 17.245", "Si -7.709 -6.082 7.793", "Si -5.784 -9.584 9.079", "Si -5.793 -7.663 10.439", "Si -0.020 0.003 11.799", "Si -3.877 -9.620 13.160", "Si -5.804 -1.915 14.522", "Si -5.810 0.011 15.882", "Si -3.888 -3.835 17.246", "Si -7.709 -2.233 7.793", "Si -5.784 -5.735 9.079", "Si -5.793 -3.813 10.439", "Si -3.870 -7.696 11.800", "Si -3.877 -5.771 13.161", "Si -9.653 -9.614 14.521", "Si -9.660 -7.689 15.884", "Si -3.888 0.014 17.244", "Si -3.860 -2.232 7.793", "Si -1.935 -5.735 9.079", "Si -1.943 -3.813 10.439", "Si -7.720 -7.696 11.800", "Si -7.726 -5.771 13.161", "Si -5.804 -9.614 14.521", "Si -5.810 -7.689 15.883", "Si -0.038 0.014 17.244", "H -3.859 -11.405 7.591", "H -3.859 -9.365 6.421", "H -3.859 -5.514 6.420", "H -3.860 -7.555 7.589", "H -7.709 -9.365 6.421", "H -7.709 -11.405 7.592", "H -7.709 -7.555 7.589", "H -7.709 -5.515 6.420", "H -7.709 -3.706 7.591", "H -7.709 -1.666 6.421", "H -3.860 -1.665 6.421", "H -3.859 -3.705 7.590", "Si -7.744 -5.761 18.606", "Si -5.821 -9.609 19.969", "Si -5.828 -7.683 21.328", "Si -3.906 -11.526 22.700", "Si -3.912 -9.598 24.062", "Si -5.838 -1.910 25.415", "Si -9.693 -11.532 26.769", "Si -3.923 -3.840 28.142", "Si -7.744 -1.908 18.607", "Si -5.821 -5.757 19.968", "Si -5.828 -3.829 21.326", "Si -3.905 -7.681 22.690", "Si -3.912 -5.752 24.043", "Si -9.687 -9.594 25.424", "Si -9.694 -7.654 26.774", "Si -7.777 -11.528 28.137", "Si -3.894 -5.761 18.606", "Si -9.671 -9.609 19.969", "Si -9.677 -7.683 21.328", "Si -3.905 0.023 22.700", "Si -7.760 -9.597 24.061", "Si -1.990 -1.904 25.421", "Si -5.847 -11.523 26.778", "Si -7.772 -3.842 28.136", "Si -3.894 -1.908 18.607", "Si -1.972 -5.758 19.967", "Si -1.978 -3.830 21.325", "Si -7.755 -7.680 22.690", "Si -7.761 -5.750 24.042", "Si -5.839 -9.590 25.427", "Si -5.846 -7.652 26.782", "Si -3.918 -11.526 28.131", "Si -7.744 -9.611 18.607", "Si -1.972 -1.904 19.969", "Si -1.978 0.019 21.335", "Si -7.755 -3.826 22.685", "Si -7.763 -1.907 24.056", "Si -5.839 -5.748 25.401", "Si -5.844 -3.838 26.776", "Si -3.918 -7.638 28.137", "Si -3.894 -9.611 18.607", "Si -5.821 -1.904 19.969", "Si -9.677 -11.529 21.336", "Si -3.905 -3.827 22.686", "Si -3.910 -1.907 24.055", "Si -1.989 -5.746 25.400", "Si -1.997 -3.836 26.777", "Si -7.777 -7.642 28.142", "Si -3.928 -1.916 29.491", "Si -2.005 -5.724 30.940", "Si -2.005 -3.780 32.314", "Si -7.758 -7.724 33.615", "Si -7.769 -5.821 34.990", "Si -5.865 -9.965 36.330", "Si -7.792 -9.581 29.468", "Si -1.999 -1.924 30.844", "Si -2.004 0.039 32.109", "Si -7.765 -3.780 33.704", "Si -7.809 -1.713 35.006", "Si -7.778 -1.917 29.478", "Si -5.858 -5.744 30.918", "Si -5.868 -3.791 32.270", "Si -3.978 -7.706 33.614", "Si -3.983 -5.777 34.966", "Si -9.714 -10.251 36.207", "Si -3.918 -9.576 29.457", "Si -5.862 -1.911 30.840", "Si -5.875 0.046 32.132", "Si -3.963 -3.760 33.680", "Si -3.958 -1.688 34.964", "Si -9.746 -6.155 36.286", "Si -3.924 -5.736 29.550", "Si -9.713 -9.552 30.835", "Si -9.715 -7.673 32.278", "Si -7.784 -11.472 33.429", "Si -7.768 -9.685 34.946", "Si -2.079 -0.917 36.353", "Si -7.784 -5.736 29.547", "Si -5.851 -9.583 30.785", "Si -5.866 -7.724 32.212", "Si -0.097 0.074 33.476", "Si -3.958 -9.651 34.964", "Si -5.870 -1.085 36.254", "Si -4.731 -11.384 38.568", "W -2.179 -2.129 38.699", "Si -6.683 -10.243 40.860", "Si -3.471 -9.104 38.621", "W -4.128 -1.009 40.889", "Si -8.607 -9.094 43.138", "Si -5.393 -7.948 40.876", "W -9.889 -11.415 43.162", "Si -7.328 -6.806 43.137", "Si -4.734 -2.170 38.524", "W -6.026 -4.498 38.651", "Si -6.683 -1.008 40.848", "Si -7.316 -11.409 38.623", "W -7.957 -3.332 40.910", "Si -4.755 -11.398 43.144", "Si -9.240 -10.257 40.825", "W -2.191 -2.172 43.156", "Si -3.477 -9.116 43.145", "Si -4.724 -6.830 38.553", "W -6.031 -9.125 38.709", "Si -6.680 -5.649 40.855", "Si -3.478 -4.511 38.655", "W -7.967 -7.945 40.916", "Si -8.603 -4.473 43.149", "Si -5.388 -3.333 40.869", "W -9.894 -6.792 43.171", "Si -7.321 -2.182 43.142", "Si -8.566 -4.492 38.651", "W -9.878 -6.781 38.704", "Si -2.836 -3.319 40.873", "Si -7.322 -2.231 38.603", "W -4.120 -5.640 40.912", "Si -4.757 -2.159 43.142", "Si -1.541 -1.013 40.865", "W -6.041 -4.481 43.167", "Si -7.329 -11.424 43.134", "Si -8.596 -9.048 38.457", "W -9.881 -11.403 38.567", "Si -2.835 -7.953 40.882", "Si -7.322 -6.892 38.578", "W -4.099 -10.266 40.911", "Si -4.757 -6.782 43.153", "Si -9.248 -5.649 40.876", "W -6.041 -9.107 43.166", "Si -3.477 -4.495 43.144", "In -2.000 -3.535 36.245", "Si -5.864 -5.307 36.358", "Si -2.835 -7.936 45.415", "W -4.121 -10.257 45.429", "Si -4.763 -6.778 47.685", "Si -9.254 -5.648 45.416", "W -6.048 -9.100 47.686", "Si -6.692 -5.619 49.948", "Si -3.484 -4.491 47.685", "W -7.977 -7.943 49.948", "Si -8.617 -4.464 52.216", "Si -5.412 -3.338 49.948", "W -9.902 -6.788 52.216", "Si -7.337 -2.183 52.217", "Si -6.686 -10.246 45.412", "W -4.118 -1.018 45.426", "Si -8.613 -9.088 47.684", "Si -5.406 -7.959 45.415", "W -9.898 -11.410 47.685", "Si -2.842 -7.928 49.948", "Si -7.334 -6.802 47.684", "W -4.127 -10.253 49.948", "Si -4.767 -6.774 52.216", "Si -9.262 -5.647 49.948", "W -6.052 -9.098 52.216", "Si -3.488 -4.493 52.217", "Si -2.835 -3.315 45.414", "W -4.120 -5.636 45.430", "Si -4.763 -2.158 47.684", "Si -1.555 -1.028 45.413", "W -6.048 -4.480 47.686", "Si -6.692 -0.999 49.948", "Si -7.333 -11.422 47.684", "W -7.977 -3.323 49.948", "Si -4.767 -11.393 52.216", "Si -9.262 -10.267 49.948", "W -2.203 -2.168 52.216", "Si -3.488 -9.112 52.217", "Si -6.684 -1.004 45.409", "W -7.971 -3.325 45.427", "Si -4.763 -11.398 47.684", "Si -9.255 -10.269 45.411", "W -2.199 -2.170 47.686", "Si -6.692 -10.238 49.948", "Si -3.484 -9.112 47.685", "W -4.127 -1.014 49.948", "Si -8.617 -9.083 52.216", "Si -5.412 -7.957 49.948", "W -9.902 -11.408 52.216", "Si -7.337 -6.802 52.217", "Si -6.685 -5.625 45.413", "W -7.970 -7.947 45.427", "Si -8.612 -4.468 47.684", "Si -5.404 -3.338 45.412", "W -9.898 -6.790 47.687", "Si -2.842 -3.309 49.948", "Si -7.333 -2.181 47.684", "W -4.127 -5.633 49.948", "Si -4.767 -2.154 52.216", "Si -1.563 -1.028 49.948", "W -6.052 -4.478 52.216", "Si -7.337 -11.422 52.217"]}, "run_times": ["r²SCAN relaxation in our DFT code, 32 runs (250 to 251 atoms): 337 to 652 s each on 16 vCPUs (AMD EPYC, Intel Xeon).", "search of the dopant's sites with the learned potential PET-MAD (250 atoms): 1,045 s on 16 vCPUs (Intel Xeon).", "r²SCAN single point in our DFT code, 15 runs (2 to 250 atoms): 3 to 878 s each on 16 vCPUs (AMD EPYC).", "r²SCAN single point in our DFT code, 15 runs (250 to 500 atoms): 261 to 677 s each on 32 vCPUs (AMD EPYC).", "run in our DFT code that needed a larger machine, 2 runs (250 atoms): 460 to 531 s each on 16 vCPUs (AMD EPYC).", "r²SCAN relaxation in our DFT code, 7 runs (250 to 500 atoms): 377 to 1,023 s each on 32 vCPUs (AMD EPYC).", "run in our DFT code that needed a larger machine (250 atoms): 479 s on 60 vCPUs (Intel Xeon).", "r²SCAN single point in our DFT code, 2 runs (250 atoms): 525 to 572 s each on 60 vCPUs (AMD EPYC, Intel Xeon).", "HSE06 single point in our DFT code, 11 runs (250 atoms): 124 to 462 s each on 32 vCPUs (AMD EPYC).", "HSE06 single point in our DFT code (250 atoms): 229 s on 16 vCPUs (AMD EPYC).", "r²SCAN band edges of a bulk crystal in our DFT code, 2 runs (2 atoms): 5 s each on 16 vCPUs (AMD EPYC).", "HSE06 band edges of a bulk crystal in our DFT code (2 atoms): 7 s on 16 vCPUs (AMD EPYC)."]}